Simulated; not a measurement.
{"step": "Si–Si + H₂O → Si–OH + H–Si", "site": "a vacancy of O", "place": "0.1 Å into the amorphous SiO₂ from interface 1, strained Si₀.₇₅Ge₀.₂₅(001) under SiO₂", "stack": "SiO₂ on strained Si₀.₇₅Ge₀.₂₅(001)", "series": ["the reactions of one O vacancy (at O203, a vacancy of O) in a stack of SiO₂ on strained Si₀.₇₅Ge₀.₂₅(001), by the reagent", "the step Si–Si + H₂O → Si–OH + H–Si, at the O vacancy of amorphous SiO₂ in a stack of SiO₂ on strained Si₀.₇₅Ge₀.₂₅(001), by its depth at interface 1, strained Si₀.₇₅Ge₀.₂₅(001) under SiO₂", "Si–Si + H₂O → Si–OH + H–Si, at the vacancy that O203 leaves in a stack of SiO₂ on Si(001) (model 3), and in stacks of the same bonding, by the channel's share of Ge"], "model": "The clean cell has 208 atoms and is 10.9 × 10.9 Å in the plane. It repeats 18 Å of Si₀.₇₅Ge₀.₂₅ and 12 Å of amorphous SiO₂, with no vacuum. In the plane the Si₀.₇₅Ge₀.₂₅ has r²SCAN's lattice constant of Si (a = 5.444 Å). The alloy is ordered, but its atoms that bond to the film's anions are all Si, and so are those that bear H. Its band edges are those of a 16-atom cell of another order, which in r²SCAN lay within 0.06 eV (about 10% of the gap) of the mean of six random 64-atom ones. The film is one small, fully bonded network of about 2.2 g/cm³, which stands in for the glass. The channel's atoms with one, two and three bonds to O number 2, 5 and 2 at interface 1, and 2, 5 and 0 at interface 2. The cell has the bonds of a model of SiO₂ on Si(001). That is one of 48 networks that were annealed by switching bonds under a model of springs, with six H atoms on chosen sorts of site. The learned potential PET-MAD relaxed the lowest, and r²SCAN chose among eight for a low energy, a clean gap, a small field in the channel and a usual density. The cell was aged until 47 anneals and pushes with PET-MAD proposed nothing that r²SCAN put 0.01 eV lower. r²SCAN then relaxed its atoms and its period. A real interface has many local structures, and this is only one. The disorder of so small a cell leaves a built-in field of about 0.5 V/nm in the film, in HSE06, which shifts its levels with depth. The alloy's order has two planes of pure Si and two of half Ge in turn, which a trend with depth will follow. The three planes beside interface 2 have no Ge.", "method": "Plane-wave PAW DFT in our DFT code, with waves that fade out about a cutoff of 510 eV and end at 561, the one k-point (¼, ¼, ¼) and 0.01 eV of Gaussian smearing. A model of springs sketched routes for this step, with its possible partners and the sides from which they meet. A learned potential followed those, and proposed 3 routes. The meta-GGA r²SCAN took a single point at each one's top, and relaxed the ends of each, with all atoms free in a fixed lattice. It ran a climbing-image nudged elastic band of five inner images on 3 of them, and the one with about the lowest top is given, with a preference for the named bonds and for low ends. The screened hybrid HSE06 then relaxed that route's ends and band again. The values in the double range-separated hybrid HISS are single points on HSE06's structures. The values in r²SCAN+rVV10 and the GGA RPBE are single points on r²SCAN's structures. The periodic images of each stage's fitted dipole are removed by this study's own model of layered dielectrics. Every functional's start, top and end were solved with a search for lower electronic states. This is one step at one site of one model, and another mechanism can be lower. The energies have no vibrations, tunnelling or temperature.", "known_errors": "Against 10 measured activation energies of H₂'s reaction with dangling bonds and of the H's loss, with zero-point terms, HSE06 was 0.35 eV off on average (16% of their size). That missed our marks, but beat predicting no change between like cases. The others' mean misses were: HISS 0.36 eV (17%), r²SCAN 0.39 eV (18%). At the Si and Ge of a channel, its barriers counted from H₂ in the gas were on average 0.33 eV too low (21%), and its energies to free an H atom 0.48 eV too high (18%). Some of the measured barriers count from H₂ dissolved in the oxide, which could move that first error by 0.1 eV (6%) either way. Those are all in Si, SiGe, SiC or SiO₂, and no other material's, passivant's or step's energy was checked. In 162 cases drawn at random, a wider search from another seed found a top over 0.1 eV lower in r²SCAN for 11, by up to 1.05 eV (65% of its barrier). In 124 cases, VASP's r²SCAN barrier on the same structures differed by 0.01 eV on average (0.9%). A site alone was relaxed once from the clean stack's structure, with no search for lower forms. ", "conventions": "The reaction energy is the end's less the start's. Each is this route's own local minimum, with the reactants or the products side by side, and their lowest form can lie well under it. Atoms keep their numbers in the clean stack, but for added ones and the site's own H, which follow those, and z runs across the layers. Each near atom is given in one periodic image, so a bond may cross the cell's edge. An IAO charge is an atom's charge in our DFT code's intrinsic atomic orbitals.", "bonds_in_HSE06": {"broken": ["Si98–Si123", "O209–H211"], "formed": ["Si98–O209", "Si123–H211"]}, "barrier_eV": {"HSE06": 1.5, "HISS": 1.64, "RPBE": 1.51}, "reverse_barrier_eV": {"HSE06": 2.68, "HISS": 2.97, "RPBE": 2.38}, "reaction_energy_eV": {"HSE06": -1.18, "HISS": -1.33, "RPBE": -0.87}, "agreement_of_the_functionals": {"spread_of_the_barrier": "0.14 eV, or 9% of HSE06's barrier", "all_give_the_reaction_energy_one_sign": true}, "paths": {"HSE06": {"distance_along_it_angstrom": [0.0, 0.75, 1.87, 3.3, 5.18, 7.96, 9.72], "uncorrected_energy_eV": [0.0, 0.18, 0.25, 0.43, 1.5, -1.05, -1.18], "lengths_angstrom": {"Si98–Si123": [2.48, 2.48, 2.5, 2.5, 3.31, 3.63, 3.66], "Si98–O209": [3.08, 2.94, 3.32, 2.14, 1.8, 1.64, 1.64], "Si123–H211": [3.06, 3.11, 2.62, 2.48, 1.88, 1.46, 1.46], "O209–H211": [0.96, 0.95, 0.96, 0.97, 1.04, 2.21, 2.21]}}}, "rates": {"about": "Estimates as (kT/h) exp(−barrier/kT), with any zero-point term above, and with no entropy or tunnelling. They are for atoms that already lie as at that end, so the supply of a reactant isn't in them. A barrier under 0.15 eV has none, nor has a path with no top between its ends, or an end that is held or that lies over a dip. The isotope ratio is from the harmonic partition functions of the modes above. An error of 0.1 eV is a factor of 18 at 125 °C, and of 6 at 400 °C.", "forward at 125 °C": {"log10_per_second": {"HSE06": -4.5, "HISS": -6.3, "RPBE": -4.6}, "spread_in_decades": 1.8, "rate_over_that_with_D_for_every_moving_H": 2.5}, "forward at 400 °C": {"log10_per_second": {"HSE06": 2.8, "HISS": 1.8, "RPBE": 2.8}, "spread_in_decades": 1.0, "rate_over_that_with_D_for_every_moving_H": 1.6}, "reverse at 125 °C": {"log10_per_second": {"HSE06": -20.4, "HISS": -24.1, "RPBE": -16.7}, "spread_in_decades": 7.4, "rate_over_that_with_D_for_every_moving_H": 1.3}, "reverse at 400 °C": {"log10_per_second": {"HSE06": -6.6, "HISS": -8.8, "RPBE": -4.3}, "spread_in_decades": 4.5, "rate_over_that_with_D_for_every_moving_H": 1.1}}, "electrons_in_HSE06": {"gap of Si₀.₇₅Ge₀.₂₅, eV": 0.91, "start": {"iao_charges": {"O209": -0.76, "H210": 0.39, "H211": 0.37, "Si123": 1.45, "Si98": 0.47}}, "top": {"iao_charges": {"O209": -0.65, "H210": 0.41, "H211": 0.28, "Si123": 1.09, "Si98": 0.89}, "localised orbitals over the valence edge of Si₀.₇₅Ge₀.₂₅": [{"eV": -0.77, "spin": "both", "filling": 1.0, "largest_shares": {"Si123": 0.17, "H211": 0.11, "O152": 0.04, "O188": 0.04}}]}, "end": {"iao_charges": {"O209": -0.83, "H210": 0.4, "H211": -0.21, "Si123": 1.58, "Si98": 1.05}}}, "ends_in_HSE06": {"start": [{"atom": "O209", "bonds_angstrom": {"H210": 0.962, "H211": 0.962}, "bond_angles_degrees": [105.2]}, {"atom": "H210", "bonds_angstrom": {"O209": 0.962}}, {"atom": "H211", "bonds_angstrom": {"O209": 0.962}}, {"atom": "Si123", "bonds_angstrom": {"O188": 1.612, "O171": 1.64, "O152": 1.65, "Si98": 2.485}, "bond_angles_degrees": [102.9, 107.2, 107.2, 108.4, 111.6, 118.8]}, {"atom": "Si98", "bonds_angstrom": {"O208": 1.706, "Ge95": 2.318, "Si90": 2.33, "Si123": 2.485}, "bond_angles_degrees": [98.2, 99.6, 106.1, 112.1, 117.0, 123.8]}], "end": [{"atom": "O209", "bonds_angstrom": {"H210": 0.964, "Si98": 1.644}, "bond_angles_degrees": [109.6]}, {"atom": "H210", "bonds_angstrom": {"O209": 0.964}}, {"atom": "H211", "bonds_angstrom": {"Si123": 1.457}}, {"atom": "Si123", "bonds_angstrom": {"H211": 1.457, "O188": 1.612, "O171": 1.63, "O152": 1.652}, "bond_angles_degrees": [98.2, 102.7, 106.6, 106.8, 118.5, 124.8]}, {"atom": "Si98", "bonds_angstrom": {"O208": 1.64, "O209": 1.644, "Si90": 2.286, "Ge95": 2.316}, "bond_angles_degrees": [99.0, 106.3, 107.9, 108.6, 116.9, 117.2]}]}, "near_atoms_in_HSE06_angstrom": {"start": {"H211": [-1.34, 0.09, 1.33], "O209": [-0.86, 0.89, 1.1], "H210": [-1.41, 1.33, 0.44], "Si123": [1.1, -0.86, -0.25], "Si98": [-0.56, 0.07, -1.84], "O188": [0.6, -1.32, 1.21], "O152": [2.38, 0.16, -0.03], "O157": [-1.82, -1.48, 2.19], "Si127": [-0.32, -2.07, 2.28], "O200": [-0.26, 3.29, 0.68], "O208": [-1.81, 1.13, -1.39], "O171": [1.7, -2.26, -0.88], "Ge95": [0.86, 1.3, -3.2], "Si125": [3.0, 1.65, 0.25], "O108": [-2.62, -1.77, -1.6], "Ge103": [1.97, 2.85, -1.6], "O198": [0.61, 2.36, 3.13], "Si90": [-1.83, -1.45, -3.06], "Si117": [-0.4, 3.29, 2.3], "O172": [-0.38, -3.64, 1.91], "O166": [-3.4, 0.57, 2.62], "Si124": [-3.27, -1.05, 2.81], "O183": [-1.92, 2.93, 2.71], "O158": [0.3, -1.84, 3.75], "Si101": [2.36, -3.22, -2.02], "Si99": [-3.05, 2.09, -1.94], "O168": [-1.47, 0.86, 4.27], "Si126": [-2.61, 1.7, 3.5], "O190": [-3.83, 2.71, -0.64], "H109": [4.61, -0.4, -0.79], "O177": [-4.4, -1.79, 1.94], "Si85": [2.08, -0.27, -4.58], "Si97": [-4.14, -2.37, -1.61], "Si94": [3.49, -1.77, -3.44], "H106": [-1.9, -4.67, -1.4], "Si84": [-0.63, 2.44, -4.69]}, "top, those over 0.1 Å from the start": {"H211": [0.0, 0.0, 0.0], "O209": [-0.95, 0.41, -0.14], "H210": [-1.0, 1.35, 0.13], "Si123": [1.58, -1.02, -0.07], "Si98": [-0.84, 0.25, -1.93], "O188": [0.97, -1.35, 1.44], "O152": [2.91, -0.05, 0.25], "O157": [-1.6, -1.47, 2.14], "Si127": [-0.13, -2.09, 2.32], "O200": [-0.23, 3.06, 0.66], "O208": [-2.07, 1.32, -1.97], "O171": [2.1, -2.51, -0.56], "Si125": [3.22, 1.53, 0.38], "Ge103": [2.08, 2.67, -1.51], "O198": [0.63, 2.24, 3.08], "O172": [-0.23, -3.65, 1.91], "O166": [-3.28, 0.53, 2.56], "Si124": [-3.08, -1.09, 2.7], "O183": [-1.87, 2.83, 2.66], "O158": [0.36, -1.9, 3.86], "Si101": [2.43, -3.29, -1.94], "Si99": [-3.3, 2.33, -2.2], "O190": [-3.81, 2.84, -0.74], "H109": [4.76, -0.4, -0.81], "O177": [-4.2, -1.8, 1.8], "H106": [-1.84, -4.81, -1.22]}, "end, those over 0.1 Å from the start": {"H211": [1.55, -0.17, -1.14], "O209": [-0.52, -0.87, -0.78], "H210": [-1.29, -1.36, -0.48], "Si123": [1.9, -0.96, 0.04], "Si98": [-0.91, 0.07, -2.07], "O188": [0.98, -1.09, 1.36], "O152": [3.17, -0.05, 0.57], "O157": [-1.59, -1.34, 2.02], "Si127": [-0.1, -1.93, 2.21], "O200": [-0.11, 3.13, 0.74], "O208": [-2.0, 1.17, -1.53], "O171": [2.19, -2.47, -0.48], "Ge95": [0.82, 1.19, -3.12], "Si125": [3.32, 1.57, 0.5], "O108": [-2.72, -1.81, -1.78], "Ge103": [2.09, 2.58, -1.47], "O198": [0.67, 2.45, 3.22], "Si90": [-2.04, -1.49, -3.31], "Si117": [-0.31, 3.38, 2.33], "O172": [-0.13, -3.48, 1.73], "O166": [-3.24, 0.65, 2.54], "Si124": [-3.03, -0.97, 2.65], "O183": [-1.83, 2.97, 2.7], "Si101": [2.42, -3.28, -1.89], "Si99": [-3.16, 2.18, -2.05], "O190": [-3.77, 2.87, -0.71], "H109": [4.67, -0.4, -0.88], "O177": [-4.18, -1.67, 1.76], "Si85": [2.0, -0.33, -4.59], "Si97": [-4.22, -2.45, -1.69], "H106": [-1.85, -4.92, -1.2]}}, "run_times": ["r²SCAN relaxation in our DFT code (208 atoms): 37 s on 16 vCPUs (AMD EPYC).", "r²SCAN single point with a search for lower states in our DFT code, 5 runs (207 to 210 atoms): 97 to 361 s each on 16 vCPUs (AMD EPYC, Intel Xeon).", "sketches of the reaction's routes from a model of springs: 4 s on 2 vCPUs (AMD EPYC).", "searches for saddles and their ends with a learned potential, and not DFT (210 atoms): 96 s on one shared H100.", "r²SCAN single point in our DFT code, 3 runs (210 atoms): 31 to 48 s each on 16 vCPUs (AMD EPYC, Intel Xeon).", "r²SCAN relaxation of a reaction's end in our DFT code, 7 runs (207 to 210 atoms): 108 to 357 s each on 16 vCPUs (Intel Xeon, Intel Xeon 6975P-C).", "r²SCAN elastic band in our DFT code, 3 runs (210 atoms): 1,202 to 3,266 s each on 16 vCPUs (Intel Xeon).", "HSE06 relaxation in our DFT code (208 atoms): 221 s on 16 vCPUs (AMD EPYC).", "HSE06 single point with a search for lower states in our DFT code, 2 runs (207 to 208 atoms): 30 to 34 s each on one H100.", "HSE06 relaxation of a reaction's end in our DFT code, 2 runs (210 atoms): 212 to 380 s each on 16 vCPUs (AMD EPYC, Intel Xeon).", "HSE06 elastic band in our DFT code (210 atoms): 3,297 s on 32 vCPUs (Intel Xeon).", "HSE06 single point with a search for lower states in our DFT code, 3 runs (210 atoms): 485 to 837 s each on 32 vCPUs (AMD EPYC, Intel Xeon).", "HSE06 relaxation of a reaction's end in our DFT code (207 atoms): 14 s on one H100.", "HISS single point with a search for lower states in our DFT code, 3 runs (210 atoms): 458 to 683 s each on 32 vCPUs (AMD EPYC).", "HISS single point with a search for lower states in our DFT code (208 atoms): 58 s on one H200.", "HISS single point with a search for lower states in our DFT code (207 atoms): 44 s on one H100.", "RPBE single point with a search for lower states in our DFT code, 5 runs (207 to 210 atoms): 51 to 790 s each on 16 vCPUs (AMD EPYC, Intel Xeon).", "r²SCAN+rVV10 single point with a search for lower states in our DFT code, 5 runs (207 to 210 atoms): 75 to 189 s each on 16 vCPUs (AMD EPYC, Intel Xeon, Intel Xeon 6975P-C).", "r²SCAN displacements of hydrogen in our DFT code, 3 runs (210 atoms): 132 to 192 s each on 16 vCPUs (AMD EPYC, AMD EPYC 9755)."]}